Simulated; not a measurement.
{"formula": "Na2Ga2GeO6", "space_group": "C2/m", "property": "point defect", "of": {"defect": "F on O's site", "site": ["O", "8j", 0.222, 0.1626, 0.6887]}, "method": {"name": "HSE06 supercell at one k-point, with the atoms held where r²SCAN left them after a search in PBEsol, and corrected for its size", "program": "VASP 6.6.1, with our DFT code for the band gap and the permittivities, and pydefect 0.10.1 for the correction"}, "notes": ["Charges from +1 to −1 were calculated, in a supercell of 88 atoms whose images lie 10.1 Å apart. There, at one mean-value k-point, away from Γ, VASP relaxed twelve defect structures with PBEsol, and then, with r²SCAN, the best at each charge that the defect held. A relaxation stops, often at its first step in the second functional, once it is predicted to gain under 4 meV more in the first or 8 meV in the second, and that gain is counted. One that runs out of steps may have up to 50 meV left. The size correction (after Kumagai and Oba) uses a static permittivity of 5.2 to 11.1 by axis. Of two sites it is on the one that is lowest at a charge of +1, by 0.21 eV in PBEsol. Its other charges were started only there, and on another site its levels may differ.", "Only the nearest neighbours are listed, so longer bonds may be left out.", "The remaining notes are on the crystal's structure and ground state.", "The gap in r²SCAN is typically 20 to 30% too narrow, by our tests."], "caution": "Some of these results are doubtful; see the notes after them.", "values": {"host_band_gap_eV": 5.15, "stable_charges": null, "transition_levels": [{"charges": "+1/-1", "above_valence_band_eV": null, "below_conduction_band_eV": null}]}, "structure": {"cell": {"a": 5.074, "b": 8.725, "c": 5.719, "beta": 107.57}, "sites": [["Na", "4g", 0, 0.1696, 0], ["Ga", "4h", 0, 0.3344, 0.5], ["Ge", "2c", 0, 0, 0.5], ["O", "4i", 0.254, 0, 0.3145], ["O", "8j", 0.222, 0.1626, 0.6887]], "relaxed_in": "r²SCAN", "starting_structure": "a calculated one from the Alexandria database"}, "ground_state": {"method": "r²SCAN", "program": "our DFT code", "energy_above_hull_meV_per_atom": 12, "magnetic_order": "none"}, "notes_on_the_results": {"notes": ["VASP then ran HSE06 on three of the defect's structures and on the perfect cell, with the atoms held. Those are the states that were stable in r²SCAN or might become so, and the hybrid hasn't tested any other charge. The valence-band top is the perfect cell's highest level, moved by r²SCAN's step from its k-point to the true top, and the gap of 5.2 eV is HSE06's by our DFT code.", "As the Fermi level rises through the gap, the defect's charge seems to go from +1 to −1. (+1/−1) isn't settled: at a charge of 0, the study in r²SCAN, with self-interaction taken out, traps its electron, and the hybrid binds it less than that study does, and by under 0.6 eV if at all, on a structure from that study. Whatever that state's energy, the charges +1 and −1 cross 4.94 eV above the valence-band top and 0.21 eV below the conduction-band bottom, so the donor level is at least that deep. The charge of −1 may not be stable at all, since the state at a charge of 0 may lie lower.", "Counting from the valence-band top, the study from r²SCAN's energies, in the same gap, has (+1/0) at 4.27 eV. That study's energy at a charge of 0 isn't plain r²SCAN's, whose self-interaction tends to spread a carrier. The trapped electron's energy is taken from its orbital, as calculated in the same structure without that carrier. Not all of that study's levels are settled.", "At a charge of +1, it has 2 Ga at 2.13 to 2.21 Å, 1 Ge at 2.19 Å and 2 Na at 2.34 Å, where O had 1 Ge at 1.93 Å, 2 Ga at 1.99 to 2.02 Å and 2 Na at 2.38 to 2.41 Å. At a charge of −1, it has 1 Ga at 1.98 Å and 2 Na at 2.03 to 2.11 Å, where O had 1 Ge at 1.93 Å, 2 Ga at 1.99 to 2.02 Å and 2 Na at 2.38 to 2.41 Å (of which 1 Ga is now 2.59 Å away and 1 Ge is now 2.56 Å away), and lies 0.7 Å off the site.", "With self-interaction taken out, the study in r²SCAN traps an electron 0.88 eV from the conduction-band bottom, at a charge of 0. Methods can differ by half an eV or more on such a carrier, even on one structure.", "These further numbers aren't settled. A state at a charge of 0 isn't counted, since a carrier is bound less than in r²SCAN with its self-interaction taken out. If it is counted, then by HSE06's own states, at +1, 0 and −1, the metastable (+1/0) lies 0.05 eV below the conduction-band bottom.", "No starting structure put a second electron into the first one's distortion, so a state with two may lie lower than any here, which would deepen its level or add one.", "HSE06 often makes so wide a gap too narrow, by a few tenths of an eV or, in the widest, by over 2 eV, so levels may lie further from one edge or both than is given, and one just inside the true gap may be missed."], "on_the_method": {"known_error": "Twenty donors' levels were 0.13 eV from measured ones on average, but the eight deeper than 0.1 eV were 0.3 off and the worst 1.2."}}, "run_times": {"this_property": ["Our DFT code, r²SCAN single point (11 atoms, 84 k-points): 10 s on 4 vCPUs (Intel Xeon).", "Our DFT code, HSE06 single point with band energies (11 atoms, 45 k-points, bands at 3 k-points): 18 s on 16 vCPUs (AMD EPYC).", "Our DFT code, r²SCAN single point with band energies (11 atoms, 180 k-points, bands at 4 k-points): 20 s on 4 vCPUs (Intel Xeon).", "Our DFT code, r²SCAN DFPT Γ-point phonons, permittivity and Born charges with their ground state (11 atoms, 84 k-points, further k-points of its own for the field's response): 32 s on 16 vCPUs (Intel Xeon).", "pydefect, finite-size charge corrections, 18 runs: 2 to 5 s each on 4 vCPUs, summing to 53 s.", "Its runs, timed or not, include those on the perfect crystal, and the semilocal search for the defect's structures."]}}